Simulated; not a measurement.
{"formula": "MnPd5Zn2", "space_group": "I4/mmm", "property": "magnetic ground state among collinear orders", "method": {"name": "r²SCAN", "program": "dft", "known_error": "On metals of V to Ni other than oxides and halides in our tests, it told rightly whether a magnet has a net moment or is an antiferromagnet in 82 of 96, made strong magnets' net moments 14% too large on average, and gave moments to 13 of 22 that have no magnetic order. Its competing phases and elements may have used any of our builds. Put on one zero, their energies agreed within 0.13 meV per atom in nine of ten, but about one magnetic run in fifty ended in another state."}, "notes": ["The moments are spins alone, and a site's is that within a sphere whose radius is about 0.4 of its atom's shortest bond.", "A label such as Pd1 counts that element's sites, in the structure's order.", "Plain r²SCAN's moments in the antiferromagnetic metals that we tested were about right where the measured ones are large, but 1 to 2 μB too high where those are about 2 μB or less. Plain r²SCAN also gives moments, small or large, to many metals that have no magnetic order."], "caution": "Some of these results are doubtful; see the notes after them.", "values": {"magnetic_order": "antiferromagnetic", "kind_of_order_is_decided_in_this_method": true, "net_moment_μB_per_formula_unit": 0.0, "site_moments_μB": {"Mn": [4.27, -4.27], "Pd1": [0.08, -0.08], "Pd2": [0.05, -0.05]}, "list_of_orders": [{"order": "the ground state's order (spins opposed in none of the Mn–Mn pairs at 4.09 Å and all at 7.50 Å)", "energy_meV_per_magnetic_atom": -17.1}, {"order": "spins opposed in half of the Mn–Mn pairs at 4.09 Å and half at 7.50 Å", "energy_meV_per_magnetic_atom": -1.8}, {"order": "parallel spins", "energy_meV_per_magnetic_atom": 0}, {"order": "spins opposed in all of the Mn–Mn pairs at 4.09 Å and half at 7.50 Å", "energy_meV_per_magnetic_atom": 20}]}, "structure": {"cell": {"a": 4.07, "c": 13.934}, "sites": [["Mn", "2a", 0, 0, 0], ["Pd", "2b", 0, 0, 0.5], ["Pd", "8g", 0, 0.5, 0.1344], ["Zn", "4e", 0, 0, 0.2502]], "relaxed_in": "r²SCAN", "starting_structure": "a calculated one from the Alexandria database"}, "ground_state": {"method": "r²SCAN", "program": "dft", "energy_above_hull_meV_per_atom": 1}, "notes_on_the_results": {"notes": ["By their coarse meshes of k-points, the list's energies can be several meV off.", "Spins are parallel out to 5.76 Å, and opposed in all of the Mn–Mn pairs at 7.54 Å and in none at 8.14 Å. The spins form alternating (001) layers, 7.0 Å apart.", "This is the lowest state found from four collinear starts. The list's distances and energies, per Mn, are from rougher runs with fewer k-points, on the structure relaxed from parallel spins. With the two compared states relaxed and with the full k-points, this state lies 23 meV per Mn below parallel spins."]}}